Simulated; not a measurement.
{"material": "amorphous Dy₀.₉Zr₀.₁O₁.₅₅ on InSb", "family": "amorphous insulators on silicon, germanium and other cubic channels", "design": {"channel": "InSb", "host": "Dy", "guest": "Zr", "share": 0.1, "nitrogen": 0}, "what": "one cell of amorphous Dy₀.₉Zr₀.₁O₁.₅₅", "formula": "Dy34Zr4O59", "method": "Quenched from the melt with the learned potential PET-MAD, which also gave the vibrations, and relaxed with its cell in r²SCAN (our DFT code). The gap with vibrations is from one snapshot, so its difference from the gap at rest is noisy. A gap is at Γ. It passes over one filled level for every 20 anions, and up to as many empty ones that are spread over fewer than ten atoms. The optical permittivity is from r²SCAN in VASP.", "check_against_measurements": {"summary": "This method failed its check, against internal photoemission from one group on 12 channels and photoemission from seven groups on silicon. Between channels, a change in the insulator's conduction edge over the channel's valence edge was 0.68 eV off (root mean square), where 0.5 was allowed and predicting no change gives 0.70. A change of insulator was 0.69 eV off for electrons, against 0.64, and 0.87 for holes, against 0.92. Without silica, both were about twice as far off as predicting no change. Against internal photoemission, the conduction edges of insulators other than silica lay 0.5 eV too low on silicon, on average, and 0.5 eV too high on germanium. Barriers for holes were 0.7 eV too high on average, and Al₂O₃'s and HfO₂'s on silicon 0.9 to 2.3 eV too high. Nine of the alloy channels weren't compared, SiGe among them. The channel's gap, which the barrier for electrons subtracts, is unchecked, as are the density, the permittivity and the bonds.", "properties": {}}, "known_limit": "Where our DFT code holds a lanthanide's 4f shell in the core, it uses pslibrary's PAW files with an added f projector. That projector was set by agreement with VASP, so a repeat in VASP isn't wholly independent.", "caveats": ["The learned potential treated Dy as Y. DFT has Dy with its 4f shell in the core, so the edges leave out any 4f levels.", "By our own rule, a cell is partly crystallised if its cations' strongest Bragg peak is over half a perfect crystal's. Glassy ones have 0.15 to 0.4 of it, and some lie between.", "The hybrid's gaps of these glasses can miss those of real films by about 2 eV either way. Silica's is 9.9 eV against a measured 8.9 (Afanas'ev and Stesmans, 2000)."], "quench_ps": 13.8, "partly_crystallised": false, "density_g_cm3": 7.761, "optical_permittivity_zz": 3.828, "gap_ev": {"r2scan": 4.009, "hse06": 4.997, "dielectric_dependent_pbe0": 5.829, "dielectric_dependent_pbe0_with_vibrations": 5.495}, "cations": {"Dy": {"anions_around": 6.059, "median_bond_angstrom": 2.284}, "Zr": {"anions_around": 6.0, "median_bond_angstrom": 2.092}}, "largest_force_left_ev_angstrom": 0.042, "structure_from_learned_potential": {"lattice_angstrom": [[11.416, 0.0, 0.0], [0.0, 11.416, 0.0], [0.0, 0.0, 11.416]], "sites_fractional": [["O", 0.2272, 0.7932, 0.3194], ["Dy", 0.7916, 0.8259, 0.0627], ["O", 0.1151, 0.8746, 0.1219], ["O", 0.2352, 0.0962, 0.1491], ["Dy", 0.8627, 0.2825, 0.1601], ["Dy", 0.2161, 0.9166, 0.4905], ["O", 0.9893, 0.125, 0.804], ["Dy", 0.6584, 0.324, 0.3701], ["O", 0.3497, 0.6215, 0.77], ["O", 0.6943, 0.9799, 0.0183], ["Dy", 0.5921, 0.6379, 0.8155], ["O", 0.0431, 0.4295, 0.845], ["O", 0.593, 0.9613, 0.3036], ["O", 0.5284, 0.8048, 0.7454], ["O", 0.3073, 0.2306, 0.7998], ["Dy", 0.9371, 0.7256, 0.6163], ["Dy", 0.7041, 0.8003, 0.3608], ["Dy", 0.1479, 0.1685, 0.3093], ["O", 0.857, 0.8892, 0.2528], ["Dy", 0.6759, 0.3227, 0.6694], ["O", 0.1526, 0.7806, 0.7941], ["O", 0.3035, 0.7825, 0.583], ["Zr", 0.1362, 0.4156, 0.0264], ["Dy", 0.071, 0.0542, 0.0396], ["O", 0.5502, 0.4394, 0.2565], ["O", 0.6927, 0.9993, 0.7661], ["O", 0.8351, 0.6591, 0.4552], ["O", 0.3969, 0.6308, 0.1385], ["O", 0.529, 0.2854, 0.7808], ["Dy", 0.9334, 0.4782, 0.4356], ["Zr", 0.3404, 0.6203, 0.9681], ["O", 0.052, 0.5632, 0.5674], ["Dy", 0.8738, 0.5116, 0.8889], ["O", 0.1953, 0.997, 0.9085], ["O", 0.263, 0.4596, 0.9088], ["O", 0.763, 0.4123, 0.5176], ["O", 0.2278, 0.4158, 0.1773], ["O", 0.5043, 0.9826, 0.5726], ["O", 0.987, 0.1466, 0.1944], ["Dy", 0.5857, 0.5792, 0.1218], ["Dy", 0.2087, 0.4028, 0.4773], ["Dy", 0.0846, 0.9689, 0.7493], ["Dy", 0.1416, 0.5717, 0.7418], ["O", 0.7692, 0.2726, 0.8221], ["O", 0.0496, 0.323, 0.4086], ["O", 0.3762, 0.789, 0.947], ["Dy", 0.4005, 0.328, 0.2229], ["O", 0.9652, 0.4286, 0.0714], ["Dy", 0.6939, 0.5879, 0.5692], ["Dy", 0.3324, 0.8462, 0.762], ["O", 0.5746, 0.2119, 0.529], ["O", 0.7458, 0.7416, 0.6765], ["O", 0.7585, 0.1772, 0.2942], ["O", 0.0383, 0.8771, 0.5821], ["O", 0.1435, 0.2442, 0.982], ["O", 0.5223, 0.5087, 0.6347], ["O", 0.1708, 0.6198, 0.0386], ["Dy", 0.0393, 0.8184, 0.2845], ["Dy", 0.6247, 0.334, 0.9506], ["O", 0.5789, 0.7175, 0.4817], ["O", 0.7369, 0.205, 0.0428], ["O", 0.7202, 0.6903, 0.2027], ["Dy", 0.3368, 0.1283, 0.9669], ["O", 0.7311, 0.4746, 0.0375], ["O", 0.3105, 0.546, 0.4088], ["Zr", 0.5038, 0.0636, 0.4121], ["O", 0.8198, 0.4208, 0.2855], ["Dy", 0.1218, 0.2664, 0.7889], ["Dy", 0.6057, 0.0991, 0.1468], ["O", 0.4987, 0.5142, 0.9392], ["Zr", 0.6513, 0.8935, 0.6396], ["O", 0.3399, 0.0136, 0.3659], ["O", 0.7601, 0.9356, 0.4938], ["O", 0.479, 0.246, 0.0558], ["Dy", 0.061, 0.7673, 0.959], ["O", 0.2254, 0.4033, 0.6637], ["Dy", 0.2339, 0.6081, 0.2454], ["O", 0.9356, 0.9286, 0.9516], ["Dy", 0.4111, 0.643, 0.5398], ["O", 0.9049, 0.6754, 0.0217], ["O", 0.297, 0.2691, 0.3807], ["O", 0.9675, 0.65, 0.7924], ["O", 0.0294, 0.6191, 0.2819], ["Dy", 0.8077, 0.0924, 0.8831], ["Dy", 0.4268, 0.1305, 0.6862], ["Dy", 0.3897, 0.4178, 0.7706], ["Dy", 0.3087, 0.9243, 0.1875], ["O", 0.6396, 0.7327, 0.9737], ["Dy", 0.8713, 0.0423, 0.364], ["O", 0.2454, 0.0216, 0.6527], ["O", 0.7248, 0.5073, 0.7607], ["O", 0.0667, 0.0018, 0.3738], ["O", 0.5214, 0.1963, 0.2946], ["Dy", 0.543, 0.902, 0.9311], ["O", 0.4516, 0.9948, 0.0788], ["Dy", 0.8744, 0.5684, 0.175], ["O", 0.4326, 0.0201, 0.8312]]}, "structure_after_r2scan": {"lattice_angstrom": [[11.379, -0.384, 0.356], [-0.384, 11.093, 0.278], [0.356, 0.278, 11.615]], "sites_fractional": [["O", 0.217, 0.7819, 0.3286], ["Dy", 0.8016, 0.8555, 0.0744], ["O", 0.1491, 0.9006, 0.1415], ["O", 0.2524, 0.132, 0.1639], ["Dy", 0.8545, 0.2845, 0.1628], ["Dy", 0.1999, 0.8975, 0.4993], ["O", 0.9974, 0.139, 0.7653], ["Dy", 0.6424, 0.3217, 0.37], ["O", 0.3496, 0.6163, 0.7796], ["O", 0.6886, 0.9962, 0.0034], ["Dy", 0.68, 0.6568, 0.8381], ["O", 0.0772, 0.4562, 0.8488], ["O", 0.5918, 0.9414, 0.2804], ["O", 0.5534, 0.8072, 0.7812], ["O", 0.3068, 0.2269, 0.7808], ["Dy", 0.9178, 0.713, 0.6203], ["Dy", 0.7073, 0.7927, 0.3579], ["Dy", 0.1321, 0.1901, 0.3081], ["O", 0.8609, 0.9058, 0.2561], ["Dy", 0.6886, 0.2761, 0.6655], ["O", 0.1438, 0.775, 0.8024], ["O", 0.2727, 0.7407, 0.5918], ["Zr", 0.1447, 0.4111, 0.0292], ["Dy", 0.0723, 0.061, 0.0592], ["O", 0.5447, 0.4263, 0.2485], ["O", 0.7177, 0.0596, 0.7254], ["O", 0.829, 0.6641, 0.4566], ["O", 0.4036, 0.6269, 0.1341], ["O", 0.5338, 0.269, 0.7805], ["Dy", 0.9227, 0.4847, 0.4275], ["Zr", 0.363, 0.6023, 0.9626], ["O", 0.0298, 0.5585, 0.5765], ["Dy", 0.8883, 0.465, 0.8788], ["O", 0.1894, 0.9961, 0.9207], ["O", 0.3022, 0.4239, 0.9347], ["O", 0.7444, 0.4045, 0.5158], ["O", 0.2047, 0.3891, 0.1885], ["O", 0.4944, 0.9479, 0.5933], ["O", 0.976, 0.1535, 0.2037], ["Dy", 0.5908, 0.5835, 0.1243], ["Dy", 0.1957, 0.3889, 0.4858], ["Dy", 0.0845, 0.9675, 0.7614], ["Dy", 0.1584, 0.598, 0.7162], ["O", 0.7959, 0.3035, 0.8149], ["O", 0.0312, 0.32, 0.4181], ["O", 0.3464, 0.7853, 0.9438], ["Dy", 0.3895, 0.3054, 0.2222], ["O", 0.9647, 0.4297, 0.0584], ["Dy", 0.6611, 0.5713, 0.5699], ["Dy", 0.3528, 0.8312, 0.7471], ["O", 0.5725, 0.1855, 0.5283], ["O", 0.7309, 0.7498, 0.6567], ["O", 0.7423, 0.1731, 0.2972], ["O", 0.0259, 0.8756, 0.6055], ["O", 0.1262, 0.2386, 0.9751], ["O", 0.4801, 0.4862, 0.5771], ["O", 0.1864, 0.6012, 0.0416], ["Dy", 0.0305, 0.8096, 0.2727], ["Dy", 0.6202, 0.3526, 0.9339], ["O", 0.5676, 0.7053, 0.4655], ["O", 0.7393, 0.2299, 0.0339], ["O", 0.7331, 0.6883, 0.2045], ["Dy", 0.3457, 0.1329, 0.9563], ["O", 0.7449, 0.5077, 0.0093], ["O", 0.2949, 0.5267, 0.3864], ["Zr", 0.534, 0.0333, 0.4165], ["O", 0.8117, 0.4267, 0.2791], ["Dy", 0.13, 0.2805, 0.7878], ["Dy", 0.6004, 0.1051, 0.1387], ["O", 0.5245, 0.5308, 0.9446], ["Zr", 0.6528, 0.9123, 0.6493], ["O", 0.3625, 0.9848, 0.4026], ["O", 0.7197, 0.9569, 0.4773], ["O", 0.4852, 0.2478, 0.0521], ["Dy", 0.1454, 0.7915, 0.9856], ["O", 0.2344, 0.4238, 0.6612], ["Dy", 0.2271, 0.6018, 0.2373], ["O", 0.9326, 0.9771, 0.96], ["Dy", 0.3936, 0.6331, 0.4983], ["O", 0.966, 0.752, 0.0896], ["O", 0.2834, 0.2578, 0.3947], ["O", 0.878, 0.6413, 0.8006], ["O", 0.0239, 0.603, 0.2815], ["Dy", 0.8183, 0.1111, 0.8764], ["Dy", 0.4193, 0.1192, 0.6739], ["Dy", 0.4072, 0.4226, 0.751], ["Dy", 0.3136, 0.9535, 0.2243], ["O", 0.6526, 0.7515, 0.9983], ["Dy", 0.8731, 0.0529, 0.3643], ["O", 0.2539, 0.9927, 0.6574], ["O", 0.6561, 0.4871, 0.7462], ["O", 0.0701, 0.9989, 0.3734], ["O", 0.5079, 0.1749, 0.2986], ["Dy", 0.5278, 0.8926, 0.9512], ["O", 0.4399, 0.9989, 0.08], ["Dy", 0.883, 0.5771, 0.1526], ["O", 0.4364, 0.0151, 0.8305]]}, "run_times": ["r²SCAN and HSE06 on the channel's crystal in our DFT code (8 atoms): 59 s on 16 vCPUs (AMD EPYC).", "melt, quench and vibrations of the glass with PET-MAD, 6 runs (97 atoms): 783 to 2,592 s each on 4 vCPUs (AMD EPYC, Intel Xeon).", "r²SCAN relaxation of the glass in our DFT code, 6 runs (97 atoms): 137 to 662 s each on 16 vCPUs (AMD EPYC, Intel Xeon).", "levels of the glass in our DFT code, once with HSE06 and twice with dielectric-dependent PBE0, 6 runs (97 atoms): 318 to 1,573 s each on 16 vCPUs (Intel Xeon).", "melt and quench of the insulator on the channel with PET-MAD, 10 runs (271 atoms): 553 to 1,499 s each on 16 vCPUs (AMD EPYC, Intel Xeon).", "r²SCAN relaxation of the stack in our DFT code, 10 runs (271 atoms): 380 to 994 s each on 16 vCPUs (Intel Xeon)."]}